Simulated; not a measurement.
{"series": "Ar crossing amorphous conductors", "what_changes": "the host", "about": "These values are gathered from the members' own records, and the series may have further members that aren't given here. A pair of members is compared in the methods that have both. The methods disagree on it if two put it in opposite orders, each by more than any stated margin, and it's otherwise too close to tell if one is within that margin. Signs are counted likewise. A percentage is null where the mean size is within the margin. Agreement between methods doesn't show that they're right.", "quantities": [{"quantity": "the solution energy at a cell's lowest site, from the element's gas (or diamond, or α-boron), in eV", "methods_and_checks": [{"for": ["amorphous Co₅₅W₄₅"], "about": "Plane-wave PAW DFT in VASP 6.6.1, as means over periodic cells of 100 to 120 atoms that learned potentials quenched. The learned potential PET-OMat-S 1.0 mapped the guest's sites and hops. PBEsol chose among them, and relaxed the lowest site and the highest saddle. r²SCAN and RPBE are single points on those structures, scaled to their own volumes of the host, and may themselves prefer others. r²SCAN overstates this host's moments. No value includes vibrations, and the search can miss a lower site or chain. Between the cells of one glass, the activation energy of diffusion has a standard deviation of about 15%. The solution energy's is 0.06 eV for H in alloys and 0.2 eV in nitrides and carbides (of a typical 0.4 eV), 0.2 to 0.3 eV for N, O and F (about 10%), 0.3 to 0.4 eV for B, C and Cl (35 to 50%), and 0.2, 0.45 and 0.7 eV for He, S and Ar (about 20%). Br's is 0.7 eV, as large as its typical value. A smaller difference between two hosts may be chance. This sort of case hasn't been checked against measurements. For H in metallic glasses, the same calculation mostly gave barriers that were too high, by 30 to 80%, and too low a D."}, {"for": ["amorphous MoN", "amorphous Ru₅₀Ta₅₀", "amorphous TaN", "amorphous Ta₂N", "amorphous Ta₃₆Si₁₄N₅₀", "amorphous Ta₄N₅", "amorphous TiN", "amorphous TiSi", "amorphous Ti₃₅Al₁₅N₅₀", "amorphous Ti₃₅Si₂₂N₄₃", "amorphous Ti₃₇Al₂₇C₃₆", "amorphous WN", "amorphous WSi₂", "amorphous W₂N"], "about": "Plane-wave PAW DFT in VASP 6.6.1, as means over periodic cells of 100 to 120 atoms that learned potentials quenched. The learned potential PET-MAD-S 1.6 mapped the guest's sites and hops. r²SCAN chose among them, and relaxed the lowest site and the highest saddle. PBEsol and RPBE are single points on those structures, scaled to their own volumes of the host, and may themselves prefer others. No value includes vibrations, and the search can miss a lower site or chain. Between the cells of one glass, the activation energy of diffusion has a standard deviation of about 15%. The solution energy's is 0.06 eV for H in alloys and 0.2 eV in nitrides and carbides (of a typical 0.4 eV), 0.2 to 0.3 eV for N, O and F (about 10%), 0.3 to 0.4 eV for B, C and Cl (35 to 50%), and 0.2, 0.45 and 0.7 eV for He, S and Ar (about 20%). Br's is 0.7 eV, as large as its typical value. A smaller difference between two hosts may be chance. This sort of case hasn't been checked against measurements. For H in metallic glasses, the same calculation mostly gave barriers that were too high, by 30 to 80%, and too low a D."}], "members": [{"member": "amorphous Co₅₅W₄₅"}, {"member": "amorphous MoN", "note": "The mean activation energies are over only 1 of the 3 cells. Its record lists doubts.", "r²SCAN": 3.49, "PBEsol": 3.4, "RPBE": 3.89}, {"member": "amorphous Ru₅₀Ta₅₀", "note": "Its record lists doubts.", "r²SCAN": 6.31, "PBEsol": 6.02, "RPBE": 6.48}, {"member": "amorphous TaN", "note": "The mean activation energies are over only 1 of the 3 cells. Its record lists doubts.", "r²SCAN": 3.49, "PBEsol": 3.33, "RPBE": 4.03}, {"member": "amorphous Ta₂N", "note": "The mean activation energies are over only 2 of the 3 cells. Its record lists doubts.", "r²SCAN": 3.44, "PBEsol": 3.44, "RPBE": 3.75}, {"member": "amorphous Ta₃₆Si₁₄N₅₀", "note": "The mean activation energies are over only 2 of the 3 cells. Its record lists doubts.", "r²SCAN": 2.74, "PBEsol": 2.33, "RPBE": 3.16}, {"member": "amorphous Ta₄N₅", "note": "The mean activation energies are over only 2 of the 3 cells. Its record lists doubts.", "r²SCAN": 2.75, "PBEsol": 2.51, "RPBE": 3.19}, {"member": "amorphous TiN", "note": "The mean activation energies are over only 1 of the 2 cells. Its record lists doubts.", "r²SCAN": 2.44, "PBEsol": 2.24, "RPBE": 3.02}, {"member": "amorphous TiSi", "note": "Its record lists doubts.", "r²SCAN": 4.19, "PBEsol": 4.37, "RPBE": 4.4}, {"member": "amorphous Ti₃₅Al₁₅N₅₀", "note": "Its record lists doubts.", "r²SCAN": 2.42, "PBEsol": 2.02, "RPBE": 2.89}, {"member": "amorphous Ti₃₅Si₂₂N₄₃", "note": "The mean activation energies are over only 1 of the 3 cells. Its record lists doubts.", "r²SCAN": 2.24, "PBEsol": 1.87, "RPBE": 2.62}, {"member": "amorphous Ti₃₇Al₂₇C₃₆", "note": "The mean activation energies are over only 2 of the 3 cells. Its record lists doubts.", "r²SCAN": 3.52, "PBEsol": 3.49, "RPBE": 3.89}, {"member": "amorphous WN", "note": "The mean activation energies are over only 1 of the 3 cells. Its record lists doubts.", "PBEsol": 3.53, "RPBE": 4.14}, {"member": "amorphous WSi₂", "note": "Its record lists doubts.", "r²SCAN": 4.3, "PBEsol": 4.21, "RPBE": 4.59}, {"member": "amorphous W₂N", "note": "Its record lists doubts.", "r²SCAN": 3.8, "PBEsol": 3.54, "RPBE": 4.23}]}, {"quantity": "the activation energy of permeation: the highest saddle on the lowest endless chain, from the element's gas (or diamond, or α-boron), in eV", "methods_and_checks": [{"for": ["amorphous Co₅₅W₄₅"], "about": "Plane-wave PAW DFT in VASP 6.6.1, as means over periodic cells of 100 to 120 atoms that learned potentials quenched. The learned potential PET-OMat-S 1.0 mapped the guest's sites and hops. PBEsol chose among them, and relaxed the lowest site and the highest saddle. r²SCAN and RPBE are single points on those structures, scaled to their own volumes of the host, and may themselves prefer others. r²SCAN overstates this host's moments. No value includes vibrations, and the search can miss a lower site or chain. Between the cells of one glass, the activation energy of diffusion has a standard deviation of about 15%. The solution energy's is 0.06 eV for H in alloys and 0.2 eV in nitrides and carbides (of a typical 0.4 eV), 0.2 to 0.3 eV for N, O and F (about 10%), 0.3 to 0.4 eV for B, C and Cl (35 to 50%), and 0.2, 0.45 and 0.7 eV for He, S and Ar (about 20%). Br's is 0.7 eV, as large as its typical value. A smaller difference between two hosts may be chance. This sort of case hasn't been checked against measurements. For H in metallic glasses, the same calculation mostly gave barriers that were too high, by 30 to 80%, and too low a D."}, {"for": ["amorphous MoN", "amorphous Ru₅₀Ta₅₀", "amorphous TaN", "amorphous Ta₂N", "amorphous Ta₃₆Si₁₄N₅₀", "amorphous Ta₄N₅", "amorphous TiN", "amorphous TiSi", "amorphous Ti₃₅Al₁₅N₅₀", "amorphous Ti₃₅Si₂₂N₄₃", "amorphous Ti₃₇Al₂₇C₃₆", "amorphous WN", "amorphous WSi₂"], "about": "Plane-wave PAW DFT in VASP 6.6.1, as means over periodic cells of 100 to 120 atoms that learned potentials quenched. The learned potential PET-MAD-S 1.6 mapped the guest's sites and hops. r²SCAN chose among them, and relaxed the lowest site and the highest saddle. PBEsol and RPBE are single points on those structures, scaled to their own volumes of the host, and may themselves prefer others. No value includes vibrations, and the search can miss a lower site or chain. Between the cells of one glass, the activation energy of diffusion has a standard deviation of about 15%. The solution energy's is 0.06 eV for H in alloys and 0.2 eV in nitrides and carbides (of a typical 0.4 eV), 0.2 to 0.3 eV for N, O and F (about 10%), 0.3 to 0.4 eV for B, C and Cl (35 to 50%), and 0.2, 0.45 and 0.7 eV for He, S and Ar (about 20%). Br's is 0.7 eV, as large as its typical value. A smaller difference between two hosts may be chance. This sort of case hasn't been checked against measurements. For H in metallic glasses, the same calculation mostly gave barriers that were too high, by 30 to 80%, and too low a D."}], "members": [{"member": "amorphous Co₅₅W₄₅"}, {"member": "amorphous MoN", "note": "The mean activation energies are over only 1 of the 3 cells. Its record lists doubts.", "r²SCAN": 7.82, "PBEsol": 7.47, "RPBE": 7.89}, {"member": "amorphous Ru₅₀Ta₅₀", "note": "Its record lists doubts.", "r²SCAN": 9.06, "PBEsol": 8.59, "RPBE": 9.04}, {"member": "amorphous TaN", "note": "The mean activation energies are over only 1 of the 3 cells. Its record lists doubts.", "r²SCAN": 8.68, "PBEsol": 8.28, "RPBE": 8.86}, {"member": "amorphous Ta₂N", "note": "The mean activation energies are over only 2 of the 3 cells. Its record lists doubts.", "r²SCAN": 9.18, "PBEsol": 8.74, "RPBE": 9.16}, {"member": "amorphous Ta₃₆Si₁₄N₅₀", "note": "The mean activation energies are over only 2 of the 3 cells. Its record lists doubts.", "r²SCAN": 8.04, "PBEsol": 7.24, "RPBE": 8.06}, {"member": "amorphous Ta₄N₅", "note": "The mean activation energies are over only 2 of the 3 cells. Its record lists doubts.", "r²SCAN": 7.95, "PBEsol": 7.56, "RPBE": 8.05}, {"member": "amorphous TiN", "note": "The mean activation energies are over only 1 of the 2 cells. Its record lists doubts.", "r²SCAN": 7.55, "PBEsol": 7.06, "RPBE": 7.67}, {"member": "amorphous TiSi", "note": "Its record lists doubts.", "r²SCAN": 7.39, "PBEsol": 7.02, "RPBE": 7.43}, {"member": "amorphous Ti₃₅Al₁₅N₅₀", "note": "Its record lists doubts.", "r²SCAN": 7.34, "PBEsol": 6.89, "RPBE": 7.46}, {"member": "amorphous Ti₃₅Si₂₂N₄₃", "note": "The mean activation energies are over only 1 of the 3 cells. Its record lists doubts.", "r²SCAN": 7.53, "PBEsol": 6.87, "RPBE": 7.47}, {"member": "amorphous Ti₃₇Al₂₇C₃₆", "note": "The mean activation energies are over only 2 of the 3 cells. Its record lists doubts.", "r²SCAN": 6.64, "PBEsol": 6.42, "RPBE": 6.72}, {"member": "amorphous WN", "note": "The mean activation energies are over only 1 of the 3 cells. Its record lists doubts.", "r²SCAN": 9.52, "PBEsol": 8.98, "RPBE": 9.58}, {"member": "amorphous WSi₂", "note": "Its record lists doubts.", "r²SCAN": 9.09, "PBEsol": 8.78, "RPBE": 8.97}]}, {"quantity": "the activation energy of diffusion: the highest saddle on the lowest endless chain, over the lowest site, in eV", "methods_and_checks": [{"for": ["amorphous Co₅₅W₄₅"], "about": "Plane-wave PAW DFT in VASP 6.6.1, as means over periodic cells of 100 to 120 atoms that learned potentials quenched. The learned potential PET-OMat-S 1.0 mapped the guest's sites and hops. PBEsol chose among them, and relaxed the lowest site and the highest saddle. r²SCAN and RPBE are single points on those structures, scaled to their own volumes of the host, and may themselves prefer others. r²SCAN overstates this host's moments. No value includes vibrations, and the search can miss a lower site or chain. Between the cells of one glass, the activation energy of diffusion has a standard deviation of about 15%. The solution energy's is 0.06 eV for H in alloys and 0.2 eV in nitrides and carbides (of a typical 0.4 eV), 0.2 to 0.3 eV for N, O and F (about 10%), 0.3 to 0.4 eV for B, C and Cl (35 to 50%), and 0.2, 0.45 and 0.7 eV for He, S and Ar (about 20%). Br's is 0.7 eV, as large as its typical value. A smaller difference between two hosts may be chance. This sort of case hasn't been checked against measurements. For H in metallic glasses, the same calculation mostly gave barriers that were too high, by 30 to 80%, and too low a D."}, {"for": ["amorphous MoN", "amorphous Ru₅₀Ta₅₀", "amorphous TaN", "amorphous Ta₂N", "amorphous Ta₃₆Si₁₄N₅₀", "amorphous Ta₄N₅", "amorphous TiN", "amorphous TiSi", "amorphous Ti₃₅Al₁₅N₅₀", "amorphous Ti₃₅Si₂₂N₄₃", "amorphous Ti₃₇Al₂₇C₃₆", "amorphous WN", "amorphous WSi₂"], "about": "Plane-wave PAW DFT in VASP 6.6.1, as means over periodic cells of 100 to 120 atoms that learned potentials quenched. The learned potential PET-MAD-S 1.6 mapped the guest's sites and hops. r²SCAN chose among them, and relaxed the lowest site and the highest saddle. PBEsol and RPBE are single points on those structures, scaled to their own volumes of the host, and may themselves prefer others. No value includes vibrations, and the search can miss a lower site or chain. Between the cells of one glass, the activation energy of diffusion has a standard deviation of about 15%. The solution energy's is 0.06 eV for H in alloys and 0.2 eV in nitrides and carbides (of a typical 0.4 eV), 0.2 to 0.3 eV for N, O and F (about 10%), 0.3 to 0.4 eV for B, C and Cl (35 to 50%), and 0.2, 0.45 and 0.7 eV for He, S and Ar (about 20%). Br's is 0.7 eV, as large as its typical value. A smaller difference between two hosts may be chance. This sort of case hasn't been checked against measurements. For H in metallic glasses, the same calculation mostly gave barriers that were too high, by 30 to 80%, and too low a D."}], "members": [{"member": "amorphous Co₅₅W₄₅"}, {"member": "amorphous MoN", "note": "The mean activation energies are over only 1 of the 3 cells. Its record lists doubts.", "r²SCAN": 5.06, "PBEsol": 4.87, "RPBE": 4.66}, {"member": "amorphous Ru₅₀Ta₅₀", "note": "Its record lists doubts.", "r²SCAN": 2.74, "PBEsol": 2.57, "RPBE": 2.56}, {"member": "amorphous TaN", "note": "The mean activation energies are over only 1 of the 3 cells. Its record lists doubts.", "r²SCAN": 5.34, "PBEsol": 5.26, "RPBE": 5.04}, {"member": "amorphous Ta₂N", "note": "The mean activation energies are over only 2 of the 3 cells. Its record lists doubts.", "r²SCAN": 5.41, "PBEsol": 5.02, "RPBE": 5.04}, {"member": "amorphous Ta₃₆Si₁₄N₅₀", "note": "The mean activation energies are over only 2 of the 3 cells. Its record lists doubts.", "r²SCAN": 4.98, "PBEsol": 4.46, "RPBE": 4.53}, {"member": "amorphous Ta₄N₅", "note": "The mean activation energies are over only 2 of the 3 cells. Its record lists doubts.", "r²SCAN": 5.05, "PBEsol": 4.99, "RPBE": 4.83}, {"member": "amorphous TiN", "note": "The mean activation energies are over only 1 of the 2 cells. Its record lists doubts.", "r²SCAN": 5.33, "PBEsol": 5.07, "RPBE": 4.91}, {"member": "amorphous TiSi", "note": "Its record lists doubts.", "r²SCAN": 3.2, "PBEsol": 2.65, "RPBE": 3.03}, {"member": "amorphous Ti₃₅Al₁₅N₅₀", "note": "Its record lists doubts.", "r²SCAN": 4.93, "PBEsol": 4.87, "RPBE": 4.56}, {"member": "amorphous Ti₃₅Si₂₂N₄₃", "note": "The mean activation energies are over only 1 of the 3 cells. Its record lists doubts.", "r²SCAN": 4.6, "PBEsol": 4.05, "RPBE": 4.16}, {"member": "amorphous Ti₃₇Al₂₇C₃₆", "note": "The mean activation energies are over only 2 of the 3 cells. Its record lists doubts.", "r²SCAN": 3.12, "PBEsol": 2.91, "RPBE": 2.74}, {"member": "amorphous WN", "note": "The mean activation energies are over only 1 of the 3 cells. Its record lists doubts.", "r²SCAN": 4.87, "PBEsol": 4.68, "RPBE": 4.45}, {"member": "amorphous WSi₂", "note": "Its record lists doubts.", "r²SCAN": 4.79, "PBEsol": 4.56, "RPBE": 4.38}]}]}